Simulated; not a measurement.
{"title": "Cl moving from its neighbour to (*Si)₂(*SiCl)SiCl, on bare Si(100), with buckled dimers (p(2×2)) (after 1 Cl₂)", "sort": "transfer of an end group", "process": "chemical etching, by neutral molecules or atoms in a vacuum, with no ions, light or solvent", "equation": "(*Si)₂(*SiCl)SiCl → (*Si)₂SiCl₂ + *Si, but with Si50–Si53 still bonded, at 2.5 Å", "notation": "A star marks an atom that is bound to the rest of the solid, a dot a dangling bond, and (g) one molecule or atom in the gas.", "surface": "bare Si(100), with buckled dimers (p(2×2)). The surface had already been through *Si + *Si + Cl₂(g) → *Si–Cl + *Si–Cl. Each earlier step gave the lowest such product that a search found, whatever its barrier.", "series": [{"series": "A surface atom takes a neighbour's end group (the earlier steps: 1 × Cl₂; the group that moves: Cl)", "what_changes": "the surface and its site", "here": "bare Si(100), with buckled dimers (p(2×2)); Si"}, {"series": "A surface atom takes a neighbour's end group (the surface: bare Si(100), with buckled dimers (p(2×2)); the earlier steps: 1 × X₂; the group that moves: X; the atom: Si)", "what_changes": "the halogen X", "here": "Cl"}], "method": {"slab": "The slab was cut from the bulk crystal, with 7 atomic layers and an H-capped back. The lowest 2 layers and their H are held. For this record DFT relaxed all but the 32 held atoms of the slab's 74 (Si₅₆H₁₆Cl₂), in a periodic cell of 10.87 by 10.87 Å at 90° (1.18 nm²) that is 25 Å high.", "dft": "Plane-wave PAW DFT, with a cutoff of 510 eV (around which the plane waves fade out), a 2×2 mesh of k-points shifted from Γ by 0.5 and 0.5 of a step, Gaussian smearing of 0.01 eV and a dipole correction. Structures were converged on r²SCAN+rVV10's own forces, to 0.03 eV/Å unless a doubt says otherwise, by our optimiser, in which a learned potential only chooses the next point. Each energy is then a single point with a search for lower electronic states, magnetic ones included. The values in HSE06-D3(BJ), rev-vdW-DF2 and RPBE are such single points on r²SCAN+rVV10's structures, and not those methods' own minima or saddles. RPBE has no dispersion term, so can put a state that dispersion binds, as it does a large adsorbed molecule, far too high.", "search": "Paths were searched with the potential PET-MAD (PET-MAD-S 1.6, learned from r²SCAN without spin), with D3(BJ) added. From 2 choices of reacting atoms it relaxed 96 poses with the bonds half made, tried to climb from 4 of them to saddles, and drove the bonds from 10 other starts, and found 14 paths, repeats included. The choices were of these sorts: from the bonded neighbour; from the neighbour, from which it parts. 3 of the lowest paths were then tried in DFT. The record gives the lowest, preferring those without side reactions. Each saddle has a negative curvature in DFT, and was followed down on both sides. A lower path, or another reaction altogether, may exist. Beside those counts, a second search from 23 new starts, with another learned potential, offered DFT two further paths. The path that is given came from it. The lowest product was also sought by a second search, from new starts.", "zero_point_terms": "They are harmonic, from the vibrations of 8 atoms at and around the reacting bonds, with all the others held.", "warnings": "The optimiser's points go through the program's interface for dynamics, which can warn of a trajectory's energy whenever the search jumps to an unrelated structure. A real change of electronic state at a given structure shows against its single point, and is then listed as a doubt."}, "known_errors": ["Against seven measured activation energies of eliminations from silanes, halodisilanes and germanes in the gas, r²SCAN+rVV10 with zero-point terms was off by 0.18 eV on average (8%), and missed our mark on the changes between like reactions (0.28 eV off, or about 100% of their mean size). On those molecules ωB97M-V (7%) and CCSD(T) (5%) met our marks. Taking SiF₂, SiCl₂, GeCl₂ or GeBr₂ out of a whole dimer on a perfect (100) terrace needed about twice the energy that their measured desorption temperatures imply (2.1 eV or 93% more, for an assumed prefactor of 10¹⁴ per second), which missed our mark, so a real face probably loses them by another route.", "In a random 44 steps with a whole barrier, a harder search from another seed moved that by a mean 0.04 eV (3%), and lowered no highest saddle by over 0.05 eV, but in two it found only a barrier 0.3 or 0.5 eV (5 or 48%) higher. Of eight with a partial or stray path, it lowered one by 1.05 eV (75% of those barriers' mean). Of 11 with no barrier, it gave a saddle in one. ", "Energies are electronic ones, extrapolated to no smearing, with no zero-point, thermal or entropy terms and no spin–orbit coupling. They hold for this slab and coverage, and the slab's size wasn't varied for this case.", "A surface that earlier steps prepared may not be in its lowest form. "], "doubts": ["The p(2×2) buckling stands in for the real face's closely related c(4×2)."], "reacting_bonds": {"mechanism_searched": "The reacting Si atom takes Cl from the Si atom to which it's bonded. The bond between the two is free to part or stay.", "site_and_mechanism": "from the bonded neighbour", "bonds_to_form": ["Si50–Cl74"], "bonds_to_break": ["Si53–Cl74"], "bonds_free_to_break_or_stay": ["Si50–Si53"]}, "outcome": "One saddle was found on the path. The path's end is barely a minimum, and would hardly last.", "values": [{"quantity": "barrier", "definition": "The energy of the saddle less that of the surface before the step.", "eV": {"r²SCAN+rVV10": 1.83, "HSE06-D3(BJ)": 1.83, "rev-vdW-DF2": 1.63, "RPBE": 1.83}, "agreement": "The slab's 3 methods with dispersion span 0.20 eV, or 11% of r²SCAN+rVV10's value.", "zero_point_term_to_add_eV": {"r²SCAN+rVV10": -0.03}}, {"quantity": "reverse barrier", "definition": "The energy of the saddle less that of the path's end.", "eV": {"r²SCAN+rVV10": 0.0, "HSE06-D3(BJ)": 0.01, "rev-vdW-DF2": 0.0, "RPBE": -0.01}, "agreement": "The slab's 3 methods with dispersion span 0.01 eV.", "zero_point_term_to_add_eV": {"r²SCAN+rVV10": 0.0}}, {"quantity": "reaction energy", "definition": "The energy of the path's end less that of the surface before the step. It's negative where the step releases energy. The product is the minimum in which this path ends, and may not be the lowest.", "eV": {"r²SCAN+rVV10": 1.83, "HSE06-D3(BJ)": 1.82, "rev-vdW-DF2": 1.63, "RPBE": 1.83}, "agreement": "The slab's 3 methods with dispersion agree on the sign, and span 0.20 eV, or 11% of r²SCAN+rVV10's value. RPBE, without dispersion, has the same sign as r²SCAN+rVV10.", "zero_point_term_to_add_eV": {"r²SCAN+rVV10": -0.03}}], "rate_constants": {"about": "log₁₀ of rates in s⁻¹ over one saddle at one site, by harmonic transition-state theory. Each takes its method's energies, and r²SCAN+rVV10's quantum vibrations of the atoms that the zero-point terms cover, with those under 50 cm⁻¹ raised to that. The spread is that of the methods with dispersion. It isn't the whole error, since tunnelling, other paths, anharmonic motion and the other atoms' entropy are left out. None is given where a barrier is too low for the theory, or from a molecule that the method binds by under 3kT. They haven't been checked against measurements, and aren't rates of growth or etching.", "tables": [{"of": "From the surface before the step over the saddle.", "rates": [{"celsius": 25, "log10_per_second": {"r²SCAN+rVV10": -17.8, "HSE06-D3(BJ)": -17.9, "rev-vdW-DF2": -14.6, "RPBE": -17.8}, "spread_in_decades": 3.3}, {"celsius": 250, "log10_per_second": {"r²SCAN+rVV10": -4.6, "HSE06-D3(BJ)": -4.7, "rev-vdW-DF2": -2.8, "RPBE": -4.6}, "spread_in_decades": 1.9}, {"celsius": 600, "log10_per_second": {"r²SCAN+rVV10": 2.4, "HSE06-D3(BJ)": 2.4, "rev-vdW-DF2": 3.5, "RPBE": 2.4}, "spread_in_decades": 1.1}]}]}, "notes": ["A separate search over sites and conformers found no product of this equation alone that lies more than 0.05 eV below this path's.", "HSE06-D3(BJ)'s values are less sure, since the program warned of the surface before the step, the saddle and the path's end (dispersion reference change)."], "states": {"about": "All of these are r²SCAN+rVV10's, unless a key names another method. An atom's number is its place in the cell, and a bonded neighbour is any atom within about 1.3 times the sum of the covalent radii, which at a saddle can be a mere contact. Energies count from the surface before the step, with any arriving gas far away. An imaginary wavenumber is from DFT's curvature along a direction that the optimiser's model gave, so its size is a lower limit. Bader's charges are left out where their basins were doubtful, and on a slab with covalent bonds between like atoms, where their signs can mislead. Löwdin's are on another scale, and are too positive by the electrons that their orbitals miss, as their mean shows. A slab's gap and edges are those of the whole thin slab at its k-points, surface states and underside included, so they aren't the material's own. Those points omit Γ, so they can overstate even the slab's gap, and serve only to compare states. The dipole is the whole cell's, and is positive where its positive end is on top.", "in_order": [{"state": "the surface before the step", "is": "a minimum", "energy_eV": 0.0, "lengths_Å": {"Si50–Cl74": 3.65, "Si53–Cl74": 2.07, "Si50–Si53": 2.42}, "bonded_neighbours_Å": {"Si50": "Cl73 2.07, Si41 2.36, Si42 2.36, Si53 2.42", "Si53": "Cl74 2.07, Si44 2.36, Si45 2.36, Si50 2.42", "Cl74": "Si53 2.07"}, "loewdin_charges_e": {"Si50": 0.38, "Si53": 0.36, "Cl74": -0.22, "mean of all atoms": 0.04}, "gap_eV": {"r²SCAN+rVV10": 0.61, "HSE06-D3(BJ)": 0.97}, "band_edges_from_the_vacuum_eV": {"r²SCAN+rVV10": {"highest_filled": -5.6, "lowest_empty": -4.99}, "HSE06-D3(BJ)": {"highest_filled": -5.79, "lowest_empty": -4.82}}, "dipole_e_Å": -0.39}, {"state": "the path's start", "is": "a minimum", "energy_eV": 0.0, "lengths_Å": {"Si50–Cl74": 3.66, "Si53–Cl74": 2.07, "Si50–Si53": 2.41}}, {"state": "the saddle", "is": "a saddle", "energy_eV": 1.83, "lengths_Å": {"Si50–Cl74": 2.15, "Si53–Cl74": 2.9, "Si50–Si53": 2.47}, "angles_deg": {"Si53–Cl74–Si50": 56, "Si53–Si50–Cl74": 78}, "imaginary_wavenumber_per_cm": 24, "bonded_neighbours_Å": {"Si50": "Cl74 2.15, Cl73 2.23, Si42 2.36, Si41 2.36, Si53 2.47", "Si53": "Si45 2.32, Si44 2.32, Si50 2.47", "Cl74": "Si50 2.15"}, "loewdin_charges_e": {"Si50": 0.54, "Si53": 0.2, "Cl74": -0.21, "mean of all atoms": 0.04}, "gap_eV": {"r²SCAN+rVV10": 0.52, "HSE06-D3(BJ)": 0.88}, "dipole_e_Å": -0.41}, {"state": "the path's end", "is": "a minimum", "energy_eV": 1.83, "lengths_Å": {"Si50–Cl74": 2.13, "Si53–Cl74": 2.99, "Si50–Si53": 2.48}, "bonded_neighbours_Å": {"Si50": "Cl74 2.13, Cl73 2.25, Si42 2.36, Si41 2.36, Si53 2.48", "Si53": "Si45 2.32, Si44 2.32, Si50 2.48", "Cl74": "Si50 2.13"}, "loewdin_charges_e": {"Si50": 0.54, "Si53": 0.2, "Cl74": -0.22, "mean of all atoms": 0.04}, "gap_eV": {"r²SCAN+rVV10": 0.51, "HSE06-D3(BJ)": 0.87}, "dipole_e_Å": -0.42}]}, "structures": {"about": "Positions in Å of the reacting groups and the atoms that hold them, with the vacuum along +z. The minima and saddles are r²SCAN+rVV10's. The slab is periodic in its plane, so two bonded atoms may be printed a cell apart.", "the path's start": "Si41 4.17 6.74 13.71; Si42 6.85 9.42 13.71; Si44 6.68 4.11 13.75; Si45 9.48 6.91 13.75; Si50 5.99 7.60 14.93; Si53 7.70 5.89 14.91; Cl73 5.47 8.12 16.86; Cl74 8.19 5.40 16.86", "the saddle": "Si41 4.15 6.74 13.72; Si42 6.85 9.44 13.72; Si44 6.67 4.04 13.76; Si45 9.55 6.92 13.76; Si50 5.78 7.80 15.04; Si53 7.48 6.11 14.43; Cl73 4.34 9.25 15.94; Cl74 6.46 7.13 16.96", "the path's end": "Si41 4.15 6.75 13.72; Si42 6.84 9.44 13.72; Si44 6.68 4.05 13.76; Si45 9.54 6.91 13.76; Si50 5.77 7.82 15.05; Si53 7.47 6.12 14.44; Cl73 4.29 9.30 15.87; Cl74 6.38 7.20 17.00"}, "run_times": ["search for the lowest product with the learned potential PET-MAD and D3(BJ), 2 runs (74 atoms): 132 to 210 s each on 16 vCPUs (AMD EPYC, Intel Xeon).", "r²SCAN+rVV10 relaxation, with the learned potential PET-MAD choosing the steps, 7 runs (72 to 74 atoms): 20 to 113 s each on 16 vCPUs (AMD EPYC, Intel Xeon).", "r²SCAN+rVV10 single point, with a search for lower electronic states, 10 runs (72 to 74 atoms): 49 to 81 s each on 16 vCPUs (AMD EPYC).", "r²SCAN+rVV10 relaxation of a molecule in the DFT code, with the learned potential PET-MAD choosing the steps (2 atoms): 10 s on 8 vCPUs (AMD EPYC).", "r²SCAN+rVV10 single point of a molecule in the DFT code, with a search for lower electronic states (2 atoms): 13 s on 8 vCPUs (AMD EPYC).", "relaxations with the learned potential PET-MAD and D3(BJ) (74 atoms): 174 s on 8 vCPUs (AMD EPYC).", "search for the step's paths with the learned potential PET-MAD and D3(BJ) (74 atoms): 733 s on 16 vCPUs (AMD EPYC).", "starts for a second search with the learned potential PET-MAD and D3(BJ) (74 atoms): 245 s on 8 vCPUs (AMD EPYC).", "searches for saddles and their ends with a learned potential, and not DFT (74 atoms): 21 s on one shared H100.", "single points on a second search's paths with the learned potential PET-MAD and D3(BJ) (74 atoms): 52 s on 4 vCPUs (AMD EPYC).", "r²SCAN+rVV10 search for saddles and their ends in the DFT code, with the learned potential PET-MAD choosing the steps (74 atoms): 284 s on 16 vCPUs (AMD EPYC).", "first guesses at the step's saddles with the learned potential PET-MAD and D3(BJ) (74 atoms): 126 s on 16 vCPUs (Intel Xeon).", "relaxations with a learned potential, and not DFT (74 atoms): 11 s on one shared H100.", "checks of the proposed structures with the learned potential PET-MAD and D3(BJ) (74 atoms): 22 s on 8 vCPUs (AMD EPYC).", "rev-vdW-DF2 single point, with a search for lower electronic states (74 atoms): 43 s on 16 vCPUs (AMD EPYC).", "RPBE single point, with a search for lower electronic states (74 atoms): 34 s on 16 vCPUs (AMD EPYC).", "HSE06-D3(BJ) single point, with a search for lower electronic states (74 atoms): 16 s on one H200.", "rev-vdW-DF2 single points on 2 structures in the DFT code, with a search for lower electronic states (74 atoms): 95 s on 16 vCPUs (AMD EPYC).", "RPBE single points on 2 structures in the DFT code, with a search for lower electronic states (74 atoms): 67 s on 16 vCPUs (AMD EPYC).", "HSE06-D3(BJ) single points on 2 structures in the DFT code, with a search for lower electronic states (74 atoms): 31 s on one H200.", "r²SCAN+rVV10 force constants by finite differences in the DFT code, 3 runs (74 atoms): 220 to 281 s each on 16 vCPUs (AMD EPYC)."]}